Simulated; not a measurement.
{"formula": "Ag2IrBr6", "space_group": "P-31m", "property": "relaxed structure and formation energy", "method": {"name": "r²SCAN+rVV10", "program": "dft", "known_error": "On layered crystals in our tests, it missed measured formation enthalpies by 0.08 eV per atom and volumes by 1.9% on average. Its competing phases and elements may have used any of our builds. Put on one zero, their energies agreed within 0.13 meV per atom in nine of ten, but about one magnetic run in fifty ended in another state."}, "notes": ["A learned potential took the relaxation's first steps, and DFT finished it. No distortion of lower symmetry was looked for, except any that an order of spins or orbitals brings, so the crystal may be unstable against one.", "The values with spin–orbit coupling rest on a further run, with no atom moved. All the others leave it out.", "The hull is built from a list of measured and predicted phases of these elements, in the same method. Most of those were relaxed by a learned potential and then loosely by DFT, which in a few left the potential's cell as it was.", "In our tests the cohesive energies of 22 transition metals missed by 0.4 eV per atom on average, and a compound carries its elements' errors in proportion.", "The states at the Fermi level are averaged over about 0.1 eV.", "The formation energy is relative to fcc Ag, fcc Ir and solid Br₂.", "Our list of phases has no other structure of this formula, so none was compared."], "caution": "Some of these results are doubtful; see the notes after them.", "values": {"formation_energy_eV_per_atom": -0.37, "energy_above_hull_meV_per_atom": 7, "cohesive_energy_eV_per_atom": 2.91, "band_gap_eV": 0.0, "states_at_fermi_level_per_eV_per_atom": 0.88, "unenhanced_sommerfeld_coefficient_mJ_per_K2_per_mol_of_atoms": 2.07, "density_g_per_cm3": 6.13, "volume_Å3_per_atom": 26.7, "magnetic_order": "none", "formation_energy_with_spin_orbit_eV_per_atom": -0.371, "band_gap_with_spin_orbit_eV": 0.0, "states_at_fermi_level_with_spin_orbit_per_eV_per_atom": 0.9, "dimensions_of_bonding": 2, "is_polar": false, "nearest_neighbours_Å": {"Ir–Br": 2.49, "Ag–Br": 2.8}, "neighbours": {"Ag": "6 Br at 2.80 Å [AgBr₆ octahedron, angles 78 to 96°]", "Ir": "6 Br at 2.49 Å [IrBr₆ octahedron]", "Br": "1 Ir at 2.49 Å and 2 Ag at 2.80 Å"}, "shortest_distances_of_other_pairs_Å": {"Ag–Ag": 3.93, "Ag–Ir": 3.93}, "lowest_mixture_of_other_formulas": [{"formula": "Ag3Br4", "space_group": "C2/m", "share_of_atoms": 0.518, "formation_energy_eV_per_atom": -0.397, "structure_is_by_analogy": true}, {"formula": "IrBr3", "space_group": "C2/m", "share_of_atoms": 0.444, "formation_energy_eV_per_atom": -0.386, "structure_is_from": "the Materials Project"}, {"formula": "Br2", "share_of_atoms": 0.037}], "energy_above_that_mixture_meV_per_atom": 7}, "structure": {"cell": {"a": 6.813, "c": 5.977}, "sites": [["Ag", "2c", "1/3", "2/3", 0], ["Ir", "1a", 0, 0, 0], ["Br", "6k", 0.2971, 0, 0.2414]], "relaxed_in": "r²SCAN+rVV10", "before_relaxation": {"source": "a calculated one, made by putting other elements into a structure from the Materials Project or the Crystallography Open Database and relaxing it with the learned potential PET-OMat", "space_group": "P-31m", "cell": {"a": 6.991, "c": 6.705}, "sites": [["Ag", "2c", "1/3", "2/3", 0], ["Ir", "1a", 0, 0, 0], ["Br", "6k", 0.2928, 0, 0.2138]]}}, "notes_on_the_results": {"notes": ["Through its 6 Br, Ag shares edges with 3 Ag and 3 Ir. Through its 6 Br, Ir shares edges with 6 Ag.", "The strongest bonds, judged by their lengths, form layers, and the shortest contact between those is Br–Br at 3.70 Å.", "Weak moments appear on a coarse mesh of k-points, but not on the finest.", "In our runs, under 1% of the halogen-rich crystals that began from a measured structure were metals without moments. So the real crystal may distort, split its valences or take moments, and have a gap, though HSE06 seldom opened one in such a metal's own structure."]}, "run_times": {"relaxation_and_ground_state": ["r²SCAN+rVV10 single point, 8 runs (9 atoms): from 13 s (96 k-points, light settings) to 26 s (96 k-points, spin-polarised, light settings) on 4 vCPUs (Intel Xeon), summing to 2.8 min.", "r²SCAN+rVV10 single point, 6 runs (18 atoms, 48 k-points, spin-polarised, light settings): 12 to 24 s each on 16 vCPUs (Intel Xeon), summing to 91 s.", "r²SCAN+rVV10 relaxation, 4 runs (9 atoms): from 11 s (576 k-points, 2 steps) to 35 s (150 k-points, spin-polarised, 7 steps) on 16 vCPUs (Intel Xeon), summing to 80 s.", "r²SCAN+rVV10 single point with band energies (9 atoms, 252 k-points, bands at 135 k-points): 10 s on 16 vCPUs (Intel Xeon).", "r²SCAN+rVV10 single point with density of states (9 atoms, 96 k-points, 768-point k-mesh for the density of states): 9 s on 16 vCPUs (Intel Xeon).", "r²SCAN+rVV10+SOC single point with density of states (9 atoms, 96 k-points, 768-point k-mesh for the density of states): 24 s on 16 vCPUs (Intel Xeon).", "Together these used 68 vCPU-minutes."]}}